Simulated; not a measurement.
{"series": "Defects between the atoms in AlSb, at a charge of +1, as scatterers of heat", "what_changes": "the guest", "about": "These values are gathered from the members' own records, and the series may have further members that aren't given here. A pair of members is compared in the methods that have both. The methods disagree on it if two put it in opposite orders, each by more than any stated margin, and it's otherwise too close to tell if one is within that margin. Signs are counted likewise. A percentage is null where the mean size is within the margin. Agreement between methods doesn't show that they're right.", "quantities": [{"quantity": "the thermal resistivity that 1e20 defects per cm³ add at 300 K, in m K/kW", "methods_and_checks": ["Each value is from VASP's force constants in that method, our T-matrix for one defect, and phono3py's Boltzmann equation, with our own sum over the three lowest branches. HSE06 and PBEsol take part of their force constants from r²SCAN, so the three aren't independent. Scattering by free carriers is left out, and for dopants that give them the measured added resistivity is typically four times r²SCAN's. For other impurities r²SCAN's is typically off by a factor of 1.6, either way. Both missed our pass mark of 1.5. Defects nearly always lower the conductivity, so the tally of signs says little here."]}, {"quantity": "the fall in the conductivity, as a mean over directions, at 300 K with 1e20 defects per cm³, in per cent", "methods_and_checks": ["Each value is from VASP's force constants in that method, our T-matrix for one defect, and phono3py's Boltzmann equation, with our own sum over the three lowest branches. HSE06 and PBEsol take part of their force constants from r²SCAN, so the three aren't independent. Scattering by free carriers is left out, and for dopants that give them the measured added resistivity is typically four times r²SCAN's. For other impurities r²SCAN's is typically off by a factor of 1.6, either way. Both missed our pass mark of 1.5. Defects nearly always lower the conductivity, so the tally of signs says little here."]}]}